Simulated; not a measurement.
{"formula": "RbCaSbBr6", "space_group": "P312", "property": "Mössbauer parameters", "of": {"nucleus": "121Sb"}, "method": {"name": "r²SCAN+rVV10", "program": "dft", "known_error": "In our tests its isomer shifts missed 16 measured ones by 0.5 mm/s on average, and its quadrupole couplings missed 83 measured ones of various elements, three of them Sb's, by 10% in the median."}, "notes": ["The parameters are for atoms at rest. Velocities are for the γ ray of 37.13 keV. The coupling is eQVzz, for the ground level's tabulated quadrupole moment Q of −543 mb (Stone, IAEA, INDC(NDS)-0833, 2021).", "The isomer shift is against InSb, from the density at the nucleus by a straight line that is fitted to the measured shifts of 16 sites. In our tests that line put InSb itself at +0.47 mm/s, and not at zero. How well it ranks similar crystals hasn't been tested.", "Spin–orbit coupling is left out, which can move the gradients at and beside Sb. In our tests it moved some heavy elements' by next to nothing, and Bi's in Bi₂Se₃ by over half.", "The remaining notes are on the crystal's structure and ground state.", "The gap of a halide in r²SCAN+rVV10 is typically 25 to 35% too narrow, by our tests.", "With spin–orbit coupling a gap in r²SCAN+rVV10 is usually too narrow, so it needn't be nearer the real one than the gap without."], "structure": {"cell": {"a": 7.388, "c": 7.132}, "sites": [["Rb", "1a", 0, 0, 0], ["Ca", "1d", "1/3", "2/3", 0.5], ["Sb", "1f", "2/3", "1/3", 0.5], ["Br", "6l", 0.3784, 0.007, 0.731]], "relaxed_in": "r²SCAN+rVV10", "starting_structure": "a calculated one from the Alexandria database"}, "values": {"sites": {"Sb": {"isomer_shift_mm_per_s": -9.86, "quadrupole_coupling_mm_per_s": 0.21, "Vzz_1e21_V_per_m2": -0.47, "asymmetry": 0, "Vzz_axis": "along c"}}}, "ground_state": {"method": "r²SCAN+rVV10", "program": "dft", "energy_above_hull_meV_per_atom": 32, "magnetic_order": "none"}, "notes_on_the_results": {"notes": ["By Löwdin's projections, Sb's valence shell holds 1.97 s and 2.08 p electrons, of which the p orbital along the axis of Vzz holds 0.69 electrons, and the two across it 0.69 each on average. These counts move charge from anions to cations, so they compare only between sites with like neighbours, and to about 0.03 electron. In our tests an imbalance of under 0.2 electron followed the gradient poorly. In a few test crystals an s electron was worth about −19 mm/s of shift, and a p electron +1."]}, "run_times": {"this_property": ["r²SCAN+rVV10 single point with electric field gradients (9 atoms, 150 k-points): 29 s on 4 vCPUs (Intel Xeon).", "r²SCAN+rVV10 single point (9 atoms, 150 k-points): 42 s on 4 vCPUs (Intel Xeon).", "Together these used 4.7 vCPU-minutes."]}}